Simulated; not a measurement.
{"formula": "BeI2", "space_group": "Ibam", "property": "effective masses", "method": {"name": "r²SCAN+rVV10 without spin–orbit coupling or phonons, as the bare bands' conductivity masses, averaged over each edge's carriers at 300 K", "program": "The DFT code and BoltzTraP2 26.3.1", "known_error": "In our tests against HSE06 with spin–orbit coupling, r²SCAN's mean masses were 8% off for the electrons of 12 semiconductors and 13% off for the holes of nine, which were mostly too light."}, "notes": ["A carrier's mass is the harmonic mean over directions.", "The distance to the next band is the least at one k-point, among the states within 0.1 eV of the edge.", "Spin–orbit coupling on its heavy atoms can change the masses markedly.", "Coordinates of k are in the reciprocal axes of the conventional cell.", "The remaining notes are on the crystal's structure and ground state.", "A real form can lie above another if it is made at high pressure or temperature. DFT can also misrank two forms, as r²SCAN puts rutile above anatase, and hcp Co above bcc.", "The gap of a halide in r²SCAN+rVV10 is typically 25 to 35% too narrow, by our tests.", "With spin–orbit coupling a gap in r²SCAN+rVV10 is usually too narrow, so it needn't be nearer the real one than the gap without."], "caution": "Some of these results are doubtful; see the notes after them.", "values": {"electron_mass_mₑ": 0.89, "electron_masses_by_direction_mₑ": {"along a": 0.69, "along b": 0.84, "along c": 1.4}, "electron_density_of_states_mass_mₑ": 1.4, "effective_density_of_conduction_states_at_300_K_per_cm3": 4.4e+19, "conduction_bottom_at": "near k = (0, 1, 0.14)", "distance_to_the_next_conduction_band_eV": 0.42, "hole_mass_mₑ": 2.0, "hole_masses_by_direction_mₑ": {"along a": 1.5, "along c": 2.2, "along b": 2.4}, "hole_density_of_states_mass_mₑ": 6.7, "effective_density_of_valence_states_at_300_K_per_cm3": 4.3e+20, "valence_top_at": "near k = (0.56, 0, 0)", "distance_to_the_next_valence_band_eV": 0.0}, "structure": {"cell": {"a": 5.985, "b": 11.329, "c": 6.01}, "sites": [["Be", "4a", 0, 0, 0.25], ["I", "8j", 0.224, 0.1186, 0]], "relaxed_in": "r²SCAN+rVV10", "starting_structure": "a measured one from the Crystallography Open Database"}, "ground_state": {"method": "r²SCAN+rVV10", "program": "dft", "energy_above_hull_meV_per_atom": 13, "magnetic_order": "none"}, "notes_on_the_results": {"notes": ["HSE06 puts the valence top at Γ, so the holes' masses may differ from these.", "With spin–orbit coupling the valence top is at Γ, so the holes' masses may differ from these.", "The remaining notes are on the crystal's structure and ground state.", "The crystal lies 13 meV per atom above another structure of this formula, a measured one (COD 1526855) in space group I4_1/acd."]}, "run_times": {"this_property": ["r²SCAN+rVV10 single point with band energies, 3 runs (6 atoms, 48 k-points): from 6 s (bands at 2 k-points) to 16 s (bands at 120 k-points) on 4 vCPUs (AMD EPYC), summing to 32 s.", "r²SCAN+rVV10 single point with band energies, 4 runs (6 atoms, 48 k-points): from 11 s (bands at 320 k-points) to 23 s (bands at 259 k-points) on 16 vCPUs, summing to 62 s.", "BoltzTraP2, band interpolation and Boltzmann transport (6 atoms, 5 bands, 676 irreducible k-points): 24 s on 4 vCPUs (AMD EPYC).", "Together these used 20 vCPU-minutes."]}}